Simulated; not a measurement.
{"formula": "UAm3O7", "space_group": "Cmcm", "property": "relaxed structure and formation energy", "method": {"name": "r²SCAN+U (U = 1 eV on uranium)", "program": "dft", "known_error": "On oxides and halides of Ce and uranium in our tests, it missed measured formation enthalpies by 0.04 eV per atom on average."}, "notes": ["DFT took every step of the relaxation. No distortion of lower symmetry was looked for, except any that an order of spins or orbitals brings, so the crystal may be unstable against one.", "The values with spin–orbit coupling rest on a further run, with no atom moved and the spins started along c. All the others leave it out.", "The hull is built from a list of measured and predicted phases of these elements, in the same method. Most of those were relaxed by a learned potential and then loosely by DFT, which in a few left the potential's cell as it was.", "The energies of the metals with a U, and of O₂, F₂ and Cl₂, each have a shift that is fitted to measured formation enthalpies.", "The density takes Am's mass number as 243.", "A label such as Am1 counts that element's sites, in the structure's order.", "Our list of phases has no other structure of this formula, so none was compared.", "Nearly all the compounds of Am from which the hull is built are copies of like elements' compounds, so a missing competing phase is likelier than usual.", "A partly filled 5f shell has several states in r²SCAN, and a calculation can end in one that is up to 0.1 eV per atom above the lowest, with another gap and another ranking of the magnetic orders. In our tests against measurement, r²SCAN bound trivalent americium too weakly, by about 0.8 eV for each Am atom, and tetravalent by 0.4. So it can make americium divalent where it really isn't.", "The formation energy isn't corrected for spin–orbit coupling.", "r²SCAN+U can choose the wrong magnetic order, or give one to a crystal that really has none."], "caution": "Some of these results are doubtful; see the notes after them.", "structure": {"cell": {"a": 7.603, "b": 11.005, "c": 7.95}, "sites": [["U", "4a", 0, 0, 0], ["Am", "4b", 0, 0.5, 0], ["Am", "8g", 0.2358, 0.2371, 0.25], ["O", "4c", 0, 0.0858, 0.25], ["O", "4c", 0, 0.3642, 0.25], ["O", "4c", 0, 0.6295, 0.25], ["O", "16h", 0.2124, 0.1237, 0.5288]], "relaxed_in": "r²SCAN+U (U = 1 eV on uranium)", "before_relaxation": {"source": "a guess, made by putting other elements into another crystal's structure, with its cell estimated from like compounds, by learned potentials and a fit to DFT's volumes", "space_group": "Cmcm", "cell": {"a": 7.72, "b": 10.992, "c": 7.857}, "sites": [["U", "4a", 0, 0, 0], ["Am", "4b", 0, 0.5, 0], ["Am", "8g", 0.2325, 0.2357, 0.25], ["O", "4c", 0, 0.0892, 0.25], ["O", "4c", 0, 0.3663, 0.25], ["O", "4c", 0, 0.6319, 0.25], ["O", "16h", 0.2074, 0.1241, 0.5293]]}}, "values": {"formation_energy_eV_per_atom": -3.461, "energy_above_hull_meV_per_atom": 3, "band_gap_eV": 0.24, "gap_is_direct": false, "least_direct_gap_eV": 0.25, "density_g_per_cm3": 10.78, "volume_Å3_per_atom": 15.12, "magnetic_order": "ferromagnetic", "kind_of_order_is_decided_in_this_method": true, "net_moment_μB_per_formula_unit": 19.0, "band_gap_with_spin_orbit_eV": 0.23, "dimensions_of_bonding": 3, "is_polar": false, "nearest_neighbours_Å": {"U–O": 2.12, "Am–O": 2.27}, "neighbours": {"U": "6 O (4 at 2.12 and 2 at 2.20 Å) [UO₆ octahedron, angles 80 to 100°]", "Am1": "8 O (2 at 2.45, 2 at 2.49 and 4 at 2.59 Å) [AmO₈ cube]", "Am2": "7 O at 2.27 to 2.55 Å", "O1": "2 U at 2.20 Å (129° apart) and 2 Am at 2.45 Å", "O2 and O3": "4 Am at 2.27 to 2.49 Å", "O4": "1 U at 2.12 Å and 3 Am (1 at 2.37, 1 at 2.55 and 1 at 2.59 Å)"}, "shortest_distances_of_other_pairs_Å": {"Am–Am": 3.59, "U–Am": 3.74, "U–U": 3.97}, "lowest_mixture_of_other_formulas": [{"formula": "UAm6O12", "space_group": "R-3", "share_of_atoms": 0.691, "formation_energy_eV_per_atom": -3.427, "structure_is_by_analogy": true}, {"formula": "U5Am5O18", "space_group": "P-1", "share_of_atoms": 0.204, "formation_energy_eV_per_atom": -3.537, "structure_is_by_analogy": true}, {"formula": "U5Am5O19", "space_group": "P1", "share_of_atoms": 0.105, "formation_energy_eV_per_atom": -3.563, "structure_is_by_analogy": true}], "energy_above_that_mixture_meV_per_atom": 3}, "notes_on_the_results": {"notes": ["One compound that might be among its lowest competing phases, U₉AmO₂₀ (structure by analogy, space group P-1, with 30 atoms in its primitive cell), went uncalculated, so the energy above the hull may be too low.", "Through its 6 O, U shares edges with 6 Am, and corners with 2 U (U–O–U 129°) and 4 Am. Through its 8 O, Am1 shares edges with 2 U and 10 Am. Through its 7 O, Am2 shares edges with 2 U and 7 Am, and corners with 2 U and 1 Am.", "The formation energy is relative to uranium's fitted energy, distorted double hcp Am (antiferromagnetic in r²SCAN, unlike the real metal) and O₂'s fitted energy.", "The relaxed crystal is itself among the listed phases, one built by analogy with a form of Sm₃UO₇.", "The moments on uranium and americium are the spins alone, without the orbital moment, which opposes the spin and is usually as large or larger. The real moments on uranium and americium, and their order, may be quite different, or they may vanish.", "Uranium and americium have no stable isotopes, so this crystal is radioactive.", "Occupations of the f shells' natural orbitals, out of 1 for each spin, with U = 1 eV on uranium: U, majority 0.98, 0.28, 0.26, 0.20, 0.10, 0.09, 0.07 and minority 0.20, 0.17, 0.13, 0.09, 0.07, 0.06, 0.00. These 5f orbitals are found without spin–orbit coupling, which would mix them, so the real states are combinations of them.", "The electrons with a U may settle in several states, and this is the lowest that a search found in this cell.", "The band gap is indirect, from Γ to a point near k = (0.73, 0, 0). Both edges of the gap belong to the majority spin. The least direct gap within one spin lies at Γ. r²SCAN puts the filled 5f levels of americium too high and the empty ones too low, so the real gap may be much wider than r²SCAN's, as it was by 1.5 to 2 eV in our tests of three dioxides. Here k is in the reciprocal axes of the conventional cell.", "Spin–orbit coupling changes the gap by at most a third, and on average narrows the direct gaps by under a third of the least one, so the bands are taken not to be inverted by it."]}, "run_times": {"relaxation_and_ground_state": ["r²SCAN+U single point, 4 runs (22 atoms, spin-polarised): from 75 s (16 k-points, light settings) to 2.9 min (32 k-points) on 4 vCPUs (Intel Xeon), summing to 7.7 min.", "r²SCAN+U single point, 44 runs (spin-polarised): from 29 s (22 atoms, 60 k-points, light settings) to 6.9 min (44 atoms, 64 k-points) on 16 vCPUs, summing to 98 min.", "r²SCAN+U single point (88 atoms, 32 k-points, spin-polarised): 3.6 min on 32 vCPUs (AMD EPYC).", "r²SCAN+U search for the lowest filling of the orbitals, 2 runs (22 atoms, 8 k-points, spin-polarised, light settings): 63 s to 2.6 min each on 4 vCPUs (Intel Xeon).", "r²SCAN+U relaxation (22 atoms, 60 k-points, spin-polarised, 7 steps): 3.9 min on 16 vCPUs (Intel Xeon).", "r²SCAN+U relaxation (88 atoms, 32 k-points, spin-polarised, 5 steps): 28 min on 32 vCPUs (Intel Xeon).", "r²SCAN+U single point with band energies, 3 runs (22 atoms, spin-polarised): from 26 s (48 k-points, bands at 13 k-points) to 2.8 min (128 k-points, bands at 76 k-points) on 16 vCPUs, summing to 4.2 min.", "r²SCAN+U+SOC single point with band energies, 2 runs (22 atoms, 48 k-points): 5.2 min (bands at 13 k-points) and 31 min (with a search for the band edges over many further k-points) on 16 vCPUs (Intel Xeon).", "Together these used 56 vCPU-hours."]}}